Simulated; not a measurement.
{"material": "amorphous SiO₂/largely crystalline HfO₂ with an oxide layer of 50% Ba and 50% P", "family": "dipole layers between amorphous silica and largely crystalline hafnia", "design": {"dopant": "P", "codopant": "Ba", "share": 50}, "added_cations_1e14_per_cm2": {"Ba": 3.63, "P": 3.63}, "method": "Learned potentials made this structure. NEP89 quenched the two films, and PET-MAD relaxed them, and then, with every mass set to 25 u, melted the middle of the stack at 5000 K, held it at 3200 K for 4.5 ps, cooled it to 1400 K in 9 ps and then to 100 K, and relaxed it. r²SCAN at 500 eV (PAW, Γ point, dipole correction) then relaxed it for up to 12 steps, towards 0.12 eV/Å. Atoms tagged 0 stayed where the potentials put them, and those tagged 2 moved as one body. The undoped stacks' and crystalline oxides' values were calculated beforehand in the DFT code, with the same PAW files. A threshold shift is the vacuum step of a blank, which is the same stack with a layer of HfO₂, less this stack's. In trials with P alone, no chain of bonds joined the silica to the hafnia in 3 of 16 cells. The shift of such a cell is that of two separate faces with the oxide between them, and not of a bonded gate stack.", "check_against_measurements": "This method missed its check: for six elements, differences between mean shifts were 0.32 V off, where 0.25 was allowed and predicting no change gives 0.44. That supports a large change's direction, and not its size. The other quantities are unchecked. No measured shift was compared for Ba. No measured shift was compared for P.", "limits": "There is no silicon channel, gate metal or fixed charge, and the layer was put at the interface by hand. The potentials have no explicit long-range electrostatics. PET-MAD's energies favour large dipoles more than r²SCAN's do, so it probably exaggerates differences between layers. The slab's free faces can set its gap. The melt's height is fixed by an assumed volume for each oxide, which the added thickness mostly repeats.", "note": "This is one small glass. Its step scatters from glass to glass by 0.6 to 1.2 V, depending on the layer, so only the mean of many is a prediction. A state's shares are as the DFT code divides it among the atoms, and another division would give other shares.", "zero_of_the_shifts": "The blank only adds HfO₂ to HfO₂, which should shift nothing, yet its vacuum step lies 0.26 ± 0.05 V from that of the stack with no layer, for an unknown cause. So the zero of these shifts is unsure by about that much, and those from the blank were mostly more negative than the measured ones.", "threshold_shift_of_all_cells_V": {"mean": -0.84, "standard_error": 0.082, "cells": 128, "mean_from_the_stack_with_no_layer": -0.575}, "r2SCAN": {"vacuum_step_hafnia_less_silica_eV": -0.247, "slab_gap_eV": 4.411, "highest_filled_state_shares": {"Si": 0.0, "O": 0.96, "Hf": 0.01, "P": 0.02, "Ba": 0.01}, "lowest_empty_state_shares": {"Si": 0.3, "O": 0.67, "Hf": 0.01, "P": 0.0, "Ba": 0.01}, "threshold_shift_V": -1.281, "largest_force_left_eV_per_angstrom": 0.408, "dopants": {"Ba": {"effective_coordination_number": 5.71, "oxygen_bond_angstrom": 2.747, "share_of_its_oxygens_on_Si": 0.29, "share_of_its_oxygens_on_Hf": 0.5}, "P": {"effective_coordination_number": 3.92, "oxygen_bond_angstrom": 1.541, "share_of_its_oxygens_on_Si": 0.0, "share_of_its_oxygens_on_Hf": 0.69}}, "Si_O_Si_bridges": 47, "oxygens_on_one_Si": 2, "O_O_bonds": 0}, "structure_from_the_learned_potentials": {"cell_angstrom": [10.5, 10.5, 30.0], "elements": "Si O O O O O O O O O Si O Si O O Si Si Si O O O O Si O O O O O Si O O Si O O O Si Si O O O O O O O O Si O Si O O Si Si Si O Si Si Si Si O O Si O O Si O O O Si O O Si O O O Hf Hf Hf O O Hf Hf O O O O Hf O O O Hf O O Hf O O O Hf O O Hf Hf Hf O Hf O O O O Hf O Hf O O O Hf Hf O O O O Hf O Hf O Hf O O O O Hf O O O O O O O Hf O O O O Hf Hf P Ba O P O O Ba O O O P O O Ba O Ba O O O O O P", "tags": "1011111110001011000010010010010011111100010010001011111110001100110001112112111111112222111212121212212112212222211121222121221212221121112112221111111111111111111111", "positions_angstrom": [[6.747, 4.353, 11.526], [1.604, 3.578, 8.629], [8.849, 1.621, 9.76], [1.009, 2.812, 11.056], [7.498, 5.677, 12.052], [5.634, 9.308, 10.47], [7.354, 0.481, 11.765], [6.084, 4.665, 10.074], [4.106, 10.076, 13.181], [5.848, 6.997, 8.992], [1.526, 3.075, 7.096], [8.261, 9.441, 5.364], [8.417, 1.672, 11.321], [1.726, 1.472, 7.03], [9.837, 6.825, 11.974], [0.501, 7.982, 11.97], [8.939, 3.014, 6.011], [4.393, 4.19, 7.038], [9.164, 0.213, 7.488], [5.529, 4.785, 5.979], [4.027, 0.797, 10.727], [5.599, 0.946, 6.193], [9.341, 0.075, 5.87], [0.207, 9.034, 13.114], [7.541, 5.536, 7.549], [2.897, 3.779, 6.432], [3.658, 2.27, 12.911], [0.413, 10.182, 5.608], [8.28, 0.438, 8.808], [1.975, 7.286, 12.307], [4.138, 5.215, 8.27], [7.196, 8.347, 5.997], [1.61, 5.327, 10.6], [7.64, 8.311, 11.899], [0.896, 0.431, 9.948], [0.764, 1.245, 11.355], [1.445, 9.453, 9.497], [5.508, 3.989, 12.479], [1.435, 9.415, 7.848], [3.192, 10.084, 5.96], [8.231, 4.339, 5.307], [9.79, 1.27, 12.114], [5.116, 2.912, 7.734], [6.744, 0.899, 8.523], [8.34, 6.772, 9.788], [7.1, 5.345, 5.989], [7.702, 2.66, 7.034], [7.386, 6.855, 8.493], [2.964, 9.102, 9.961], [7.171, 6.848, 5.309], [1.919, 3.796, 10.169], [4.971, 5.759, 9.55], [3.52, 0.738, 12.318], [7.797, 3.12, 11.602], [4.318, 9.98, 9.805], [8.345, 6.887, 11.406], [7.128, 9.548, 10.974], [1.708, 10.411, 6.592], [7.702, 8.119, 7.526], [9.097, 1.572, 5.219], [3.957, 3.654, 12.192], [3.099, 4.928, 12.781], [4.488, 10.1, 8.189], [6.295, 1.896, 7.331], [0.546, 8.43, 10.374], [1.86, 0.626, 12.347], [5.653, 8.899, 6.014], [4.717, 10.113, 6.58], [10.487, 3.394, 6.522], [3.49, 3.562, 10.613], [2.681, 6.023, 11.612], [4.036, 6.327, 10.75], [4.791, 5.991, 24.781], [3.818, 5.976, 20.917], [5.193, 5.876, 19.382], [6.23, 9.494, 23.254], [10.429, 2.525, 19.56], [6.028, 7.822, 19.242], [9.008, 9.346, 20.812], [5.217, 9.719, 18.725], [2.517, 7.673, 20.609], [3.72, 9.307, 20.257], [6.516, 2.527, 21.122], [6.51, 6.002, 21.1], [2.349, 5.993, 24.73], [0.98, 2.493, 23.249], [10.042, 9.492, 24.781], [5.115, 0.744, 22.963], [4.037, 0.908, 18.966], [7.894, 0.7, 20.72], [9.267, 4.13, 19.079], [10.364, 7.743, 22.966], [5.314, 2.471, 19.462], [5.116, 7.742, 22.967], [1.26, 9.599, 21.027], [10.365, 4.244, 22.965], [10.382, 9.499, 19.355], [2.349, 2.493, 24.722], [3.805, 2.43, 20.95], [8.896, 4.241, 24.358], [6.233, 2.492, 23.259], [7.904, 4.301, 20.686], [10.042, 5.992, 24.78], [7.6, 7.829, 20.599], [4.033, 4.104, 19.062], [5.115, 4.241, 22.966], [2.391, 0.74, 22.767], [9.051, 8.174, 16.036], [0.981, 5.994, 23.255], [2.35, 9.496, 24.727], [3.643, 4.24, 24.355], [7.6, 2.495, 24.737], [7.643, 4.238, 22.774], [4.88, 1.754, 15.26], [2.702, 4.199, 20.669], [0.059, 5.838, 19.357], [7.643, 0.748, 22.774], [9.003, 2.549, 21.013], [7.642, 7.742, 22.773], [4.79, 9.492, 24.778], [3.643, 0.741, 24.352], [9.362, 0.792, 19.276], [6.23, 5.991, 23.256], [8.979, 6.15, 20.574], [3.644, 7.741, 24.356], [7.6, 9.496, 24.727], [6.522, 9.522, 21.17], [2.393, 4.244, 22.768], [0.927, 7.734, 19.304], [8.895, 7.742, 24.357], [10.044, 2.491, 24.778], [10.364, 0.742, 22.963], [6.558, 0.726, 19.248], [1.299, 4.203, 19.176], [4.791, 2.49, 24.781], [1.283, 2.41, 21.085], [5.805, 10.494, 16.865], [2.756, 0.681, 20.598], [7.6, 5.994, 24.729], [8.167, 9.615, 9.726], [1.265, 5.928, 21.111], [2.393, 7.742, 22.772], [0.98, 9.493, 23.253], [8.896, 0.742, 24.357], [5.97, 1.4, 16.239], [8.026, 3.954, 16.84], [0.16, 2.206, 17.379], [3.718, 7.102, 17.249], [10.002, 6.273, 17.429], [2.692, 6.801, 16.196], [2.462, 9.221, 14.823], [1.41, 0.818, 18.956], [3.285, 6.885, 18.757], [4.871, 6.06, 17.223], [1.039, 0.935, 17.36], [5.803, 2.529, 17.369], [4.151, 8.587, 17.221], [8.641, 9.959, 14.411], [7.398, 1.55, 15.68], [3.454, 3.59, 16.293], [0.3, 10.097, 17.206], [6.562, 4.286, 19.178], [8.816, 8.164, 18.58], [2.215, 1.091, 16.446], [7.552, 6.457, 17.156], [8.809, 7.283, 17.22]]}, "structure_after_r2SCAN": {"cell_angstrom": [10.5, 10.5, 30.0], "elements": "Si O O O O O O O O O Si O Si O O Si Si Si O O O O Si O O O O O Si O O Si O O O Si Si O O O O O O O O Si O Si O O Si Si Si O Si Si Si Si O O Si O O Si O O O Si O O Si O O O Hf Hf Hf O O Hf Hf O O O O Hf O O O Hf O O Hf O O O Hf O O Hf Hf Hf O Hf O O O O Hf O Hf O O O Hf Hf O O O O Hf O Hf O Hf O O O O Hf O O O O O O O Hf O O O O Hf Hf P Ba O P O O Ba O O O P O O Ba O Ba O O O O O P", "tags": "1011111110001011000010010010010011111100010010001011111110001100110001112112111111112222111212121212212112212222211121222121221212221121112112221111111111111111111111", "positions_angstrom": [[6.771, 4.334, 11.502], [1.604, 3.578, 8.629], [8.862, 1.603, 9.766], [1.021, 2.735, 11.034], [7.522, 5.656, 12.043], [5.647, 9.293, 10.456], [7.376, 0.456, 11.742], [6.11, 4.65, 10.047], [4.219, 10.022, 13.084], [5.848, 6.997, 8.992], [1.526, 3.075, 7.096], [8.261, 9.441, 5.364], [8.444, 1.65, 11.338], [1.726, 1.472, 7.03], [9.856, 6.78, 11.952], [0.538, 7.914, 11.848], [8.939, 3.014, 6.011], [4.393, 4.19, 7.038], [9.164, 0.213, 7.488], [5.529, 4.785, 5.979], [4.039, 0.801, 10.701], [5.599, 0.946, 6.193], [9.341, 0.075, 5.87], [0.296, 9.071, 12.874], [7.541, 5.536, 7.549], [2.897, 3.779, 6.432], [3.772, 2.239, 12.933], [0.413, 10.182, 5.608], [8.28, 0.438, 8.808], [1.992, 7.223, 12.271], [4.138, 5.215, 8.27], [7.196, 8.347, 5.997], [1.619, 5.264, 10.604], [7.659, 8.284, 11.863], [0.886, 0.322, 10.013], [0.792, 1.173, 11.399], [1.464, 9.39, 9.484], [5.52, 4.028, 12.454], [1.435, 9.415, 7.848], [3.192, 10.084, 5.96], [8.231, 4.339, 5.307], [9.812, 1.243, 12.124], [5.116, 2.912, 7.734], [6.744, 0.899, 8.523], [8.353, 6.747, 9.771], [7.1, 5.345, 5.989], [7.702, 2.66, 7.034], [7.386, 6.855, 8.493], [2.986, 9.077, 9.962], [7.171, 6.848, 5.309], [1.925, 3.734, 10.173], [4.988, 5.744, 9.543], [3.587, 0.719, 12.319], [7.818, 3.105, 11.59], [4.329, 9.97, 9.808], [8.364, 6.864, 11.386], [7.14, 9.534, 10.954], [1.708, 10.411, 6.592], [7.702, 8.119, 7.526], [9.097, 1.572, 5.219], [3.987, 3.615, 12.176], [3.103, 4.867, 12.767], [4.488, 10.1, 8.189], [6.295, 1.896, 7.331], [0.594, 8.256, 10.235], [1.933, 0.648, 12.386], [5.653, 8.899, 6.014], [4.717, 10.113, 6.58], [10.487, 3.394, 6.522], [3.502, 3.507, 10.607], [2.702, 5.955, 11.598], [4.053, 6.287, 10.748], [6.006, 6.02, 24.319], [5.056, 6.036, 20.406], [6.459, 5.927, 18.8], [7.445, 9.523, 22.792], [11.589, 2.542, 19.121], [7.098, 7.966, 18.803], [10.18, 9.385, 20.44], [6.258, 9.783, 18.169], [3.741, 7.692, 20.134], [4.857, 9.37, 19.747], [7.706, 2.509, 20.661], [7.715, 6.043, 20.583], [3.565, 6.022, 24.268], [2.195, 2.522, 22.787], [11.257, 9.521, 24.318], [6.33, 0.772, 22.501], [5.122, 0.989, 18.464], [9.014, 0.735, 20.256], [10.46, 4.161, 18.61], [11.579, 7.772, 22.504], [6.471, 2.502, 19.011], [6.331, 7.771, 22.505], [2.445, 9.64, 20.592], [11.581, 4.272, 22.503], [11.537, 9.519, 19.007], [3.565, 2.522, 24.26], [4.994, 2.483, 20.489], [10.111, 4.27, 23.896], [7.448, 2.521, 22.797], [9.1, 4.343, 20.214], [11.257, 6.021, 24.318], [8.739, 7.887, 20.15], [5.222, 4.171, 18.584], [6.33, 4.27, 22.504], [3.606, 0.769, 22.305], [9.563, 7.963, 15.728], [2.196, 6.022, 22.792], [3.565, 9.525, 24.265], [4.858, 4.269, 23.893], [8.816, 2.524, 24.274], [8.858, 4.267, 22.312], [5.796, 1.91, 14.771], [3.923, 4.276, 20.192], [1.246, 5.864, 18.916], [8.858, 0.777, 22.312], [10.194, 2.599, 20.563], [8.857, 7.771, 22.311], [6.006, 9.521, 24.316], [4.859, 0.77, 23.89], [10.492, 0.813, 18.859], [7.445, 6.02, 22.794], [10.2, 6.173, 20.144], [4.86, 7.77, 23.894], [8.815, 9.525, 24.265], [7.711, 9.565, 20.74], [3.608, 4.273, 22.306], [2.1, 7.766, 18.848], [10.11, 7.771, 23.895], [11.259, 2.52, 24.316], [11.579, 0.771, 22.5], [7.658, 0.721, 18.754], [2.494, 4.222, 18.698], [6.006, 2.519, 24.319], [2.476, 2.419, 20.608], [6.848, 10.624, 16.286], [3.903, 0.745, 20.137], [8.816, 6.022, 24.267], [8.174, 9.598, 9.702], [2.486, 5.948, 20.632], [3.608, 7.771, 22.31], [2.195, 9.522, 22.791], [10.111, 0.771, 23.895], [6.92, 1.572, 15.711], [9.196, 3.907, 16.371], [1.257, 2.192, 16.93], [4.829, 7.12, 16.754], [11.048, 6.376, 17.006], [3.734, 6.741, 15.795], [2.672, 8.9, 14.632], [2.509, 0.797, 18.492], [4.462, 6.895, 18.268], [6.026, 6.142, 16.661], [2.082, 0.886, 16.914], [6.823, 2.622, 16.883], [5.212, 8.613, 16.681], [8.773, 9.786, 14.231], [8.318, 1.731, 15.078], [4.308, 3.58, 16.035], [1.298, 10.062, 16.815], [7.732, 4.215, 18.74], [9.9, 8.239, 18.243], [3.231, 0.963, 15.973], [8.604, 6.275, 17.407], [9.731, 7.225, 17.025]]}, "run_times": ["melt and quench of 2 cells with the learned potential PET-MAD, 64 runs (166 atoms): 2,567 to 7,205 s each on 4 vCPUs (AMD EPYC, Intel Xeon).", "r²SCAN relaxation, 128 runs (166 atoms): 124 to 1,775 s each on 16 vCPUs (AMD EPYC, Intel Xeon).", "HSE06 single point, 4 runs (166 atoms): 391 to 830 s each on 16 vCPUs (AMD EPYC)."]}